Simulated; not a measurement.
{"formula": "Ag3CoPd3O8", "space_group": "C2/m", "property": "band gap", "method": {"name": "HSE06, without phonons or spin–orbit coupling", "program": "dft", "known_error": "In our tests HSE06 left no gap in two magnets that are measured to have one of about 1 eV or more."}, "notes": ["The calculation keeps the crystal's symmetry, so it could miss a gap that needs orbitals or charges to order, or atoms to pair.", "Spin–orbit coupling, which is left out, can open a gap in a partly filled 4d or 5d shell.", "The remaining notes are on the crystal's structure and ground state.", "r²SCAN+U can choose the wrong magnetic order, or give one to a crystal that really has none."], "caution": "Some of these results are doubtful; see the notes after them.", "values": {"band_gap_eV": 0.0, "sizes_of_the_largest_moments_within_atomic_spheres_μB": {"Pd": 0.53, "O": 0.26}}, "structure": {"cell": {"a": 10.578, "b": 6.053, "c": 6.413, "beta": 116.08}, "sites": [["Ag", "2a", 0, 0, 0], ["Ag", "4e", 0.25, 0.25, 0], ["Co", "2c", 0, 0, 0.5], ["Pd", "2d", 0, 0.5, 0.5], ["Pd", "4f", 0.25, 0.25, 0.5], ["O", "4i", 0.1976, 0, 0.7084], ["O", "4i", 0.2878, 0, 0.3236], ["O", "8j", 0.0356, 0.2299, 0.3274]], "relaxed_in": "r²SCAN+U (U = 2.3 eV on Co)", "starting_structure": "a calculated one from the Alexandria database"}, "ground_state": {"method": "r²SCAN+U", "program": "dft", "energy_above_hull_meV_per_atom": 123, "band_gap_eV": 0.0, "magnetic_order": "ferromagnetic"}, "notes_on_the_results": {"notes": ["It isn't counted as a half-metal in HSE06: the minority spin has a gap of 0.80 eV, but the Fermi level lies at or beyond its upper edge.", "HSE06's run for the gap ends with other moments than the ground state's: the net moment per formula unit goes from 1.18 to 1.94 μB.", "The remaining notes are on the crystal's structure and ground state.", "The crystal comes out as a metal with its U, which suits insulators: a U favours moments, and an order of charges or orbitals that would open a gap can be missed."]}, "run_times": {"this_property": ["HSE06 single point with band energies, 2 runs (15 atoms, 100 k-points, bands at 5 k-points, spin-polarised): 2.7 to 3.9 min each on 16 vCPUs (Intel Xeon).", "PBEsol+U single point, 6 runs (15 atoms, 16 k-points, spin-polarised): 9 to 12 s each on 4 vCPUs (Intel Xeon), summing to 62 s.", "PBEsol+U search for the lowest filling of the orbitals (15 atoms, 16 k-points, spin-polarised, light settings): 2.1 min on 4 vCPUs (Intel Xeon).", "Together these used 2.0 vCPU-hours."]}}